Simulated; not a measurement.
{"formula": "KCaPS4", "space_group": "P2_1/m", "property": "electric field gradients and quadrupole couplings", "method": {"name": "r²SCAN+rVV10", "program": "dft", "known_error": "In our tests on 74 crystals, 83 quadrupole couplings of various elements lay typically 10% from the measured ones, and within 25% four times in five, though small ones can be far off."}, "notes": ["The gradients are for atoms at rest. Vzz is the tensor's principal value of largest size. A coupling is the size of eQVzz/h, for the isotope's tabulated quadrupole moment Q (Stone, IAEA, INDC(NDS)-0833, 2021). A site's number counts its element's sites in the structure's order.", "The remaining notes are on the crystal's structure and ground state.", "The gap in r²SCAN+rVV10 is typically 20 to 30% too narrow, by our tests."], "values": {"sites": {"K": {"Vzz_1e21_V_per_m2": 1.0, "asymmetry": 0.55, "Vzz_axis": "at 49° to its shortest bond (to S)", "isotope": "39K", "quadrupole_coupling_size_MHz": 1.46, "highest_NQR_line_MHz": 0.766}, "Ca": {"Vzz_1e21_V_per_m2": 1.69, "asymmetry": 0.77, "isotope": "43Ca", "quadrupole_coupling_size_MHz": 1.67, "highest_NQR_line_MHz": 0.335}, "P": {"Vzz_1e21_V_per_m2": 0.3, "asymmetry": 0.41}, "S1": {"Vzz_1e21_V_per_m2": 17.9, "asymmetry": 0.03, "isotope": "33S", "quadrupole_coupling_size_MHz": 30.1, "highest_NQR_line_MHz": 15.1}, "S2": {"Vzz_1e21_V_per_m2": 18.4, "asymmetry": 0.05, "isotope": "33S", "quadrupole_coupling_size_MHz": 30.9, "highest_NQR_line_MHz": 15.4}, "S3": {"Vzz_1e21_V_per_m2": 18.0, "asymmetry": 0.03, "isotope": "33S", "quadrupole_coupling_size_MHz": 30.2, "highest_NQR_line_MHz": 15.1}}}, "structure": {"cell": {"a": 6.433, "b": 6.567, "c": 8.449, "beta": 107.5}, "sites": [["K", "2e", 0.2263, 0.25, 0.4329], ["Ca", "2e", 0.2668, 0.25, 0.9498], ["P", "2e", 0.7085, 0.25, 0.815], ["S", "2e", 0.8899, 0.25, 0.0592], ["S", "2e", 0.9, 0.25, 0.662], ["S", "4f", 0.4952, 0.5033, 0.2288]], "relaxed_in": "r²SCAN+rVV10", "starting_structure": "a calculated one from the Alexandria database"}, "ground_state": {"method": "r²SCAN+rVV10", "program": "dft", "energy_above_hull_meV_per_atom": 0, "magnetic_order": "none"}, "run_times": {"this_property": ["r²SCAN+rVV10 single point with electric field gradients (14 atoms, 120 k-points): 6 s on 16 vCPUs (AMD EPYC)."]}}